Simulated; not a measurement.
{"formula": "Y2TeS2", "space_group": "Immm", "property": "large polarons", "method": {"name": "r²SCAN+rVV10, by Fröhlich's model and Feynman's solution of it, from the band masses, the Born charges and the vibrations at Γ, with the response to a field in r²SCAN", "program": "dft", "known_error": "In our tests on six simple semiconductors and halides, the electrons' coupling lay within 20% of the value that follows from measurements in five (listed by Devreese, arXiv:cond-mat/0004497) and was half of it in CuCl (whose measured phonon we took from memory), and holes, edges of d or f bands and compounds of Pb, Bi or Po weren't tested."}, "notes": ["Spin–orbit coupling is left out. Where an edge is made of the levels of Te, other than s levels, it can change that carrier's mass severalfold, and the other values change with the mass.", "Masses are in electron masses, at the polar phonons' energy from each band edge, and α is the Fröhlich coupling. The model leaves out short-range forces, which can trap a carrier whatever its α.", "Here k is in the reciprocal vectors of the cell that is given.", "The remaining notes are on the crystal's structure and ground state.", "The gap in r²SCAN+rVV10 is typically 20 to 30% too narrow, by our tests.", "With spin–orbit coupling a gap in r²SCAN+rVV10 is usually too narrow, so it needn't be nearer the real one than the gap without."], "structure": {"cell": {"a": 4.179, "b": 5.343, "c": 13.375}, "sites": [["Y", "4i", 0, 0, 0.1668], ["Te", "2b", 0, 0.5, 0.5], ["S", "4j", 0.5, 0, 0.2981]], "relaxed_in": "r²SCAN+rVV10", "starting_structure": "a calculated one from the Materials Project"}, "values": {"electron_frohlich_coupling": 1.31, "electron_polaron_binding_meV": 43, "electron_polaron_mass_m_e": 0.55, "hole_frohlich_coupling": 1.32, "hole_polaron_binding_meV": 44, "hole_polaron_mass_m_e": 0.54, "mean_longitudinal_polar_phonon_meV": 33}, "ground_state": {"method": "r²SCAN+rVV10", "program": "dft", "energy_above_hull_meV_per_atom": 15, "magnetic_order": "none"}, "notes_on_the_results": {"notes": ["ε∞ is 6.15 and ε₀ is 13.2, and 1/ε∞ − 1/ε₀, as a mean over directions, is 0.0870. The longitudinal polar modes that screen most lie between 21 and 44 meV.", "Electrons, at the zone-boundary point k = (0, 0, 1): the conductivity mass is 0.41, and α uses ⟨√m⟩² = 0.49. Summed over the polar modes, α is 1.31, and with a mean phonon of 32 meV the length √(ħ/2mω) is 15.5 Å. The polaron is bound by 43.2 meV, and its mass is 0.55. With the band's anisotropy, the coupling is taken to add to the polaron's mass as α = 1.56 would in a round band. By direction and band, the masses run from about 0.20 to 1.2 or more, so one mass stands for them only roughly. Another valley at a point near k = (0.28, 0, 1), 0.05 eV further from the gap, is left out.", "Holes, at Γ: the conductivity mass is 0.39, and α uses ⟨√m⟩² = 0.50. Summed over the polar modes, α is 1.32, and with a mean phonon of 32 meV the length √(ħ/2mω) is 15.4 Å. The polaron is bound by 43.6 meV, and its mass is 0.54. With the band's anisotropy, the coupling is taken to add to the polaron's mass as α = 1.67 would in a round band. By direction and band, the masses run from about 0.18 to 1.3 or more, so one mass stands for them only roughly. Another valley at a point near k = (0.55, 0, 0.01), 0.07 eV further from the gap, is left out."]}, "run_times": {"this_property": ["r²SCAN+rVV10 finite-difference Γ-point phonons with their ground state (5 atoms, 120 k-points): 19 s on 16 vCPUs (AMD EPYC).", "r²SCAN DFPT permittivity and Born charges with their ground state (5 atoms, 120 k-points, further k-points of its own for the field's response): 33 s on 4 vCPUs (AMD EPYC).", "r²SCAN+rVV10 single point with band energies, 7 runs (5 atoms, 72 k-points): from 6 s (bands at 7 k-points) to 8 s (bands at 56 k-points) on 4 vCPUs (AMD EPYC), summing to 48 s.", "Together these used 10 vCPU-minutes."]}}